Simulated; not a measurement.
{"formula": "SrCd2Ge2", "space_group": "I4/mmm", "property": "orbital make-up of the electronic states", "method": {"name": "r²SCAN, with Löwdin's projections of the states", "program": "our DFT code", "known_error": "In our tests on 61 crystals, our DFT code and VASP agreed within 0.05 eV on a centre and 1 point on a share nine times in ten, but another choice of orbitals often changes a share by 10 to 60% of itself, and typically moves a centre by 0.1 eV, or by 0.3 for an early metal's d and 0.7 for a metal's p."}, "notes": ["Our DFT code projects the states on free atoms' orbitals, made orthogonal by Löwdin's method, and our own script averages over energy, so counts and shares are approximate.", "A shell's centre is the mean energy of the middle 80% of its filled states, over all its element's atoms, and its marks are the means around their 10% and 90% points. Its count includes its share of the bonds, so a formally empty shell has one too.", "In our tests against measurement (in arXiv:1505.05245 and arXiv:2007.11150), r²SCAN put the d states of Zn and Cd 1.6 to 3.2 eV too high.", "Energies are from the Fermi level, and states are counted down to −17 eV. A shell may have gaps between its marks, so its centre is a mean and needn't be a level. Weight in a distant band can pull a mark far out, and the centre too.", "Densities of states are of both spins, and are converged to about 5%, except beside narrow peaks and in dips. Those at the Fermi level are averaged over about 0.1 eV, so beside a steep edge they take in its tail.", "The rest of the states lies in shells that aren't named, such as most elements' outer s, or in no orbital, as between the atoms. Most metals' empty p shells aren't projected on, so their neighbours' counts and shares take in part of that weight.", "The empty d shell of Sr is projected on for the shares, and not for the counts.", "The d shell of Sr is wide enough to take in part of the neighbours' states, so its weight at the Fermi level can be too high."], "structure": {"cell": {"a": 4.535, "c": 11.641}, "sites": [["Sr", "2a", 0, 0, 0], ["Cd", "4d", 0, 0.5, 0.25], ["Ge", "4e", 0, 0, 0.3913]], "relaxed_in": "r²SCAN", "starting_structure": "a measured one from the Crystallography Open Database"}, "values": {"filled_shells": {"Cd 4d": {"electrons_per_atom": 10.0, "centre_eV": -9.65, "lower_mark_eV": -10.2, "upper_mark_eV": -9.2}, "Ge 4s": {"electrons_per_atom": 1.7, "centre_eV": -8.9, "lower_mark_eV": -11.0, "upper_mark_eV": -3.6}, "Ge 4p": {"electrons_per_atom": 3.8, "centre_eV": -3.02, "lower_mark_eV": -6.8, "upper_mark_eV": -1.0}}, "states_at_the_fermi_level_per_eV_per_atom": 0.41, "mean_states_per_eV_per_atom_in_ranges_from_the_fermi_level": {"−1.5 to 0 eV": 0.24, "−0.3 to 0 eV": 0.27, "0 to 0.3 eV": 0.41, "0 to 1.5 eV": 0.34}, "shares_at_the_fermi_level_percent": {"Ge 4p": 39, "Sr 4d": 27, "Ge 4s": 11, "Cd 4d": 1, "the rest": 22}, "states_at_the_fermi_level_per_eV_per_atom_of_its_element": {"Sr 4d": 0.55, "Cd 4d": 0.013, "Ge 4s": 0.11, "Ge 4p": 0.39}}, "ground_state": {"method": "r²SCAN", "program": "our DFT code", "energy_above_hull_meV_per_atom": 16, "magnetic_order": "none"}, "notes_on_the_results": {"notes": ["Within 1.5 eV of the Fermi level the density of states, per eV and atom and averaged over about 0.1 eV, is highest (0.48) at the upper end of that range. Within 1.5 eV of the Fermi level it is lowest (0.18) at −0.55 eV."]}, "run_times": {"this_property": ["Our DFT code, r²SCAN single point with density of states, 2 runs (5 atoms, 9×9×9 k-mesh, 16×16×16 k-mesh for the density of states): 10 to 13 s each on 16 vCPUs (AMD EPYC).", "Of these, the runs added for the analysis of the shells (methods run: r²SCAN) used 2.7 vCPU-minutes.", "Of these, the runs added for the analysis of the Fermi level (methods run: r²SCAN) used 3.5 vCPU-minutes.", "A calculation may also rest on runs that weren't added for it."]}}